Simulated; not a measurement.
{"formula": "TlCuAmSe3", "space_group": "Cmcm", "property": "orbital make-up of the electronic states", "method": {"name": "r²SCAN+rVV10, with Löwdin's projections of the states", "program": "our DFT code", "known_error": "In our tests on 61 crystals, our DFT code and VASP agreed within 0.05 eV on a centre and 1 point on a share nine times in ten, but another choice of orbitals often changes a share by 10 to 60% of itself, and typically moves a centre by 0.1 eV, or by 0.3 for an early metal's d and 0.7 for a metal's p."}, "notes": ["Our DFT code projects the states on free atoms' orbitals, made orthogonal by Löwdin's method, and our own script averages over energy, so counts and shares are approximate.", "A shell's centre is the mean energy of the middle 80% of its filled states, over all its element's atoms, and its marks are the means around their 10% and 90% points. Its count includes its share of the bonds, so a formally empty shell has one too.", "Energies are from the Fermi level, and states are counted down to −12 eV, or −17 for Tl 6s, Tl 6p, Am 6d and Se 4p. A shell may have gaps between its marks, so its centre is a mean and needn't be a level. Weight in a distant band can pull a mark far out, and the centre too.", "In reality the 5f states of Am are much changed by spin–orbit coupling and by correlation, which are left out, so their figures are only a rough guide.", "Densities of states are of both spins, and are converged to about 5%, except beside narrow peaks and in dips. Those at the Fermi level are averaged over about 0.1 eV, so beside a steep edge they take in its tail.", "The rest of the states lies in shells that aren't named, such as most elements' outer s, or in no orbital, as between the atoms. Most metals' empty p shells aren't projected on, so their neighbours' counts and shares take in part of that weight.", "The d shell of Am is wide enough to take in part of the neighbours' states, so its weight in the filled states and at the Fermi level can be too high.", "These states are calculated without spin–orbit coupling, which would split Se 4p and Tl 6p.", "The remaining notes are on the crystal's structure and ground state.", "Nearly all the compounds of Am from which the hull is built are copies of like elements' compounds, so a missing competing phase is likelier than usual.", "A partly filled 5f shell has several states in r²SCAN, and a calculation can end in one that is up to 0.1 eV per atom above the lowest, with another gap and another ranking of the magnetic orders. In our tests against measurement, r²SCAN bound trivalent americium too weakly, by about 0.8 eV for each Am atom, and tetravalent by 0.4. So it can make americium divalent where it really isn't.", "The ground state's moments on americium are the spins alone, without the orbital moments that spin–orbit coupling brings. In trivalent americium, the usual kind, the orbital moment cancels the spin, so americium may really have no moment.", "r²SCAN puts the filled 5f levels of americium too high and the empty ones too low, which can close a gap.", "r²SCAN+rVV10 can give a metal moments that are too large, or that the real one lacks, and can choose the wrong order."], "caution": "The crystal's structure or ground state is in some doubt; see the notes after the results.", "structure": {"cell": {"a": 4.074, "b": 14.071, "c": 10.715}, "sites": [["Tl", "4c", 0, 0.2522, 0.25], ["Cu", "4c", 0, 0.5361, 0.25], ["Am", "4a", 0, 0, 0], ["Se", "4c", 0, 0.9344, 0.25], ["Se", "8f", 0, 0.3672, 0.5652]], "relaxed_in": "r²SCAN+rVV10", "starting_structure": "a guess, made by putting other elements into another crystal's structure, with its cell estimated from like compounds, by learned potentials and a fit to DFT's volumes"}, "values": {"filled_shells": {"Tl 6s": {"electrons_per_atom": 1.9, "centre_eV": -4.47, "lower_mark_eV": -5.9, "upper_mark_eV": -1.3}, "Tl 6p": {"electrons_per_atom": 0.9, "centre_eV": null, "lower_mark_eV": null, "upper_mark_eV": -1.2}, "Cu 3d": {"electrons_per_atom": 9.6, "centre_eV": -2.38, "lower_mark_eV": -3.5, "upper_mark_eV": -1.0}, "Am 6d": {"electrons_per_atom": 2.3, "centre_eV": null, "lower_mark_eV": null, "upper_mark_eV": -1.1}, "Am 5f": {"electrons_per_atom": 6.4, "centre_eV": -0.95, "lower_mark_eV": -1.8, "upper_mark_eV": -0.5}, "Se 4p": {"electrons_per_atom": 4.4, "centre_eV": -2.49, "lower_mark_eV": -4.5, "upper_mark_eV": -0.7}}, "states_at_the_fermi_level_per_eV_per_atom": 0.48, "mean_states_per_eV_per_atom_in_ranges_from_the_fermi_level": {"−1.5 to 0 eV": 1.34, "−0.3 to 0 eV": 0.4, "0 to 0.3 eV": 0.63, "0 to 1.5 eV": 0.22}, "shares_at_the_fermi_level_percent": {"Am 5f": 40, "Se 4p": 39, "Cu 3d": 11, "Am 6d": 3, "Tl 6s": 2, "Tl 6p": 2, "the rest": 2}, "states_at_the_fermi_level_per_eV_per_atom_of_its_element": {"Tl 6s": 0.071, "Tl 6p": 0.057, "Cu 3d": 0.31, "Am 6d": 0.098, "Am 5f": 1.17, "Se 4p": 0.37}}, "ground_state": {"method": "r²SCAN+rVV10", "program": "our DFT code", "energy_above_hull_meV_per_atom": 23, "magnetic_order": "antiferromagnetic", "kind_of_order_is_decided_in_this_method": false}, "notes_on_the_results": {"notes": ["Part of Tl 6p lies far down, among the s bands, which pull its lower mark down to −12.6 eV, and can pull its centre too, which comes out at −4.37 eV, so neither is given as a value.", "Part of Am 6d lies far down, among the s bands, which pull its lower mark down to −12.7 eV, and can pull its centre too, which comes out at −4.48 eV, so neither is given as a value.", "Within 1.5 eV of the Fermi level the density of states, per eV and atom and averaged over about 0.1 eV, is highest (2.45) at −0.80 eV. It stays above half of that from −1.43 to −0.53 eV. Within 1.5 eV of the Fermi level it is lowest (0.000) at the upper end of that range.", "The remaining notes are on the crystal's structure and ground state.", "The magnetic order is undecided, since the lowest states are too close to rank with confidence."]}, "run_times": {"this_property": ["Our DFT code, r²SCAN+rVV10 single point with density of states (24 atoms, 108 k-points, 480-point k-mesh for the density of states, spin-polarised): 2.1 min on 16 vCPUs (AMD EPYC)."]}}